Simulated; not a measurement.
{"formula": "Li2MnBr4", "space_group": "Cmmm", "property": "band gap", "method": {"name": "HSE06, without phonons or spin–orbit coupling", "program": "dft", "known_error": "We have no test on such salts of divalent manganese, and in our tests on ten ionic halides without moments, to which it gave 4 to 6 eV, HSE06 was 1.1 to 2.6 eV narrower than the measured band gap."}, "notes": ["Whether the gap is direct is judged in the zone of the magnetic cell, which is twice as large as the crystal's primitive cell and folds its bands.", "Excitations within a partly filled d shell can absorb light far below this gap.", "The remaining notes are on the crystal's structure and ground state.", "r²SCAN+U can choose the wrong magnetic order, or give one to a crystal that really has none."], "values": {"band_gap_eV": 4.52, "gap_type": "direct", "least_direct_gap_eV": 4.52, "sizes_of_the_largest_moments_within_atomic_spheres_μB": {"Mn": 4.57}}, "structure": {"cell": {"a": 7.798, "b": 11.061, "c": 3.885}, "sites": [["Li", "4e", 0.25, 0.25, 0], ["Mn", "2c", 0.5, 0, 0.5], ["Br", "4g", 0.259, 0, 0], ["Br", "4j", 0, 0.2563, 0.5]], "relaxed_in": "r²SCAN+U (U = 1.7 eV on Mn)", "starting_structure": "a calculated one from the Materials Project"}, "ground_state": {"method": "r²SCAN+U", "program": "dft", "energy_above_hull_meV_per_atom": 3, "band_gap_eV": 3.86, "magnetic_order": "antiferromagnetic"}, "run_times": {"this_property": ["HSE06 single point with band energies (14 atoms, 20 k-points, bands at 8 k-points, spin-polarised): 22 s on 16 vCPUs (AMD EPYC)."]}}